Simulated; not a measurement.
{"formula": "VWCr2", "space_group": "Fm-3m", "property": "orbital make-up of the electronic states", "method": {"name": "r²SCAN, with Löwdin's projections of the states", "program": "our DFT code", "known_error": "In our tests on 61 crystals, our DFT code and VASP agreed within 0.05 eV on a centre and 1 point on a share nine times in ten, but another choice of orbitals often changes a share by 10 to 60% of itself, and typically moves a centre by 0.1 eV, or by 0.3 for an early metal's d and 0.7 for a metal's p."}, "notes": ["Our DFT code projects the states on free atoms' orbitals, made orthogonal by Löwdin's method, and our own script averages over energy, so counts and shares are approximate.", "A shell's centre is the mean energy of the middle 80% of its filled states, over all its element's atoms, and its marks are the means around their 10% and 90% points. Its count includes its share of the bonds, so a formally empty shell has one too.", "Energies are from the Fermi level, and states are counted down to −17 eV. A shell may have gaps between its marks, so its centre is a mean and needn't be a level. Weight in a distant band can pull a mark far out, and the centre too.", "Densities of states are of both spins, and are converged to about 5%, except beside narrow peaks and in dips. Those at the Fermi level are averaged over about 0.1 eV, so beside a steep edge they take in its tail.", "The rest of the states lies in shells that aren't named, such as most elements' outer s, or in no orbital, as between the atoms. Most metals' empty p shells aren't projected on, so their neighbours' counts and shares take in part of that weight.", "These states are calculated without spin–orbit coupling, which would split W 5d.", "The remaining notes are on the crystal's structure and ground state.", "r²SCAN puts the magnetic metals Cr, Fe and Co too low in energy beside many of their compounds, so one that has been made can seem unstable, most of all where that element is among its competing phases.", "r²SCAN can give a metal moments that are too large, or that the real one lacks, and can choose the wrong order."], "values": {"filled_shells": {"V 3d": {"electrons_per_atom": 3.8, "centre_eV": -1.66, "lower_mark_eV": -3.7, "upper_mark_eV": -0.4}, "W 5d": {"electrons_per_atom": 5.0, "centre_eV": -2.55, "lower_mark_eV": -4.0, "upper_mark_eV": -0.9}, "Cr 3d": {"electrons_per_atom": 5.2, "centre_eV": -1.77, "lower_mark_eV": -3.7, "upper_mark_eV": -0.5}}, "states_at_the_fermi_level_per_eV_per_atom": 0.51, "mean_states_per_eV_per_atom_in_ranges_from_the_fermi_level": {"−1.5 to 0 eV": 1.47, "−0.3 to 0 eV": 0.92, "0 to 0.3 eV": 0.34, "0 to 1.5 eV": 0.47}, "shares_at_the_fermi_level_percent": {"Cr 3d": 44, "V 3d": 22, "W 5d": 15, "the rest": 19}, "states_at_the_fermi_level_per_eV_per_atom_of_its_element": {"V 3d": 0.46, "W 5d": 0.31, "Cr 3d": 0.45}}, "structure": {"cell": {"a": 5.951}, "sites": [["V", "4a", 0, 0, 0], ["W", "4b", 0.5, 0.5, 0.5], ["Cr", "8c", 0.25, 0.25, 0.25]], "relaxed_in": "r²SCAN", "starting_structure": "a calculated one from the Alexandria database"}, "ground_state": {"method": "r²SCAN", "program": "our DFT code", "energy_above_hull_meV_per_atom": 91, "magnetic_order": "ferrimagnetic"}, "notes_on_the_results": {"notes": ["Within 1.5 eV of the Fermi level the density of states, per eV and atom and averaged over about 0.1 eV, is highest (2.03) at −1.00 eV. It stays above half of that from −2.53 to −0.18 eV, which reaches beyond those 1.5 eV. Within 1.5 eV of the Fermi level it is lowest (0.29) at +0.30 eV."]}, "run_times": {"this_property": ["Our DFT code, r²SCAN single point with density of states (4 atoms, 10×10×10 k-mesh, 19×19×19 k-mesh for the density of states, spin-polarised): 22 s on 4 vCPUs (AMD EPYC)."]}}